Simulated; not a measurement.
{"formula": "NiSnO3", "space_group": "R3c", "property": "orbital make-up of the electronic states", "method": {"name": "r²SCAN+U (U = 2.4 eV on Ni), with Löwdin's projections of the states", "program": "our DFT code", "known_error": "In our tests on eleven compounds of Cr to Ni, VASP's U, which acts on other orbitals than our DFT code's, gave the d states 1 to 9 points more of the valence edge, in one made the lowest empty state another band's, and moved the d states' centre up by up to 0.4 eV and the anion's p down by up to 0.6 in the five where those were compared, while another choice of orbitals often changes a share by 10 to 60% of itself."}, "notes": ["Our DFT code projects the states on free atoms' orbitals, made orthogonal by Löwdin's method, and our own script averages over energy, so counts and shares are approximate.", "A shell's centre is the mean energy of the middle 80% of its filled states, over all its element's atoms, and its marks are the means around their 10% and 90% points. Its count includes its share of the bonds, so a formally empty shell has one too.", "What a shell has below the lowest energy that is counted, as in the 2s bands of N, O and F, is left out, so its count can be short.", "Energies are from the valence-band top, and states are counted down to −12 eV, or −17 for Sn 5s. A shell may have gaps between its marks, so its centre is a mean and needn't be a level. Weight in a distant band can pull a mark far out, and the centre too.", "The U lowers the filled states of the shell that it acts on and raises the empty ones, so these figures depend on its size.", "The shares of the highest filled and the lowest empty state are means over any states that are degenerate with them. Those within 0.3 eV can differ, since a flatter band nearby can outweigh that state.", "These states are calculated without spin–orbit coupling, which would split Sn 5p.", "The remaining notes are on the crystal's structure and ground state.", "In our tests on oxides of divalent Mn or Ni, the gap in r²SCAN with a U was mostly too narrow, by up to 1.8 eV.", "r²SCAN+U can choose the wrong magnetic order, or give one to a crystal that really has none."], "caution": "Some of these results are doubtful; see the notes after them.", "values": {"filled_shells": {"Ni 3d": {"electrons_per_atom": 8.2, "centre_eV": -2.38, "lower_mark_eV": -5.0, "upper_mark_eV": -0.7}, "Sn 5s": {"electrons_per_atom": 0.6, "centre_eV": -6.75, "lower_mark_eV": -8.1, "upper_mark_eV": -3.1}, "Sn 5p": {"electrons_per_atom": 0.9, "centre_eV": -4.44, "lower_mark_eV": -6.2, "upper_mark_eV": -2.0}, "O 2p": {"electrons_per_atom": 5.1, "centre_eV": -2.91, "lower_mark_eV": -5.8, "upper_mark_eV": -0.7}}, "shares_within_0.3_eV_of_the_valence_band_top_percent": {"O 2p": 63, "Ni 3d": 34, "Sn 5p": 1, "the rest": 2}, "shares_within_0.3_eV_of_the_conduction_band_bottom_percent": {"Sn 5s": 38, "O 2p": 19, "Sn 5p": 1, "the rest": 42}, "shares_of_the_highest_filled_state_percent": {"O 2p": 65, "Ni 3d": 32, "Sn 5p": 1, "the rest": 2}, "shares_of_the_lowest_empty_state_percent": {"Sn 5s": 38, "O 2p": 15, "the rest": 47}}, "structure": {"cell": {"a": 5.221, "c": 14.012}, "sites": [["Ni", "6a", 0, 0, 0], ["Sn", "6a", 0, 0, 0.2048], ["O", "18b", 0.0332, 0.3647, 0.2691]], "relaxed_in": "r²SCAN+U (U = 2.4 eV on Ni)", "starting_structure": "a calculated one from the Alexandria database"}, "ground_state": {"method": "r²SCAN+U", "program": "our DFT code", "energy_above_hull_meV_per_atom": 22, "magnetic_order": "antiferromagnetic"}, "notes_on_the_results": {"notes": ["The rest of the states lies in shells that aren't named, such as most elements' outer s, or in no orbital, as between the atoms. At the conduction-band bottom it is so large that the named shells are a poor description. Most metals' empty p shells aren't projected on, so their neighbours' counts and shares take in part of that weight.", "The remaining notes are on the crystal's structure and ground state.", "Learned potentials relaxed some other structures of this formula and put them higher, and DFT didn't calculate them, so one may still be lower."]}, "run_times": {"this_property": ["Our DFT code, r²SCAN+U single point with density of states (10 atoms, 6×6×6 k-mesh, 13×13×13 k-mesh for the density of states, spin-polarised): 48 s on 16 vCPUs (AMD EPYC)."]}}